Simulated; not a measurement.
{"property": "migration barrier of a dopant or an impurity", "host": "YF3", "host_structure": "orthorhombic", "guest": "Cr", "defect": "interstitial Cr", "charge": 0, "unpaired_electrons": 4, "choice_of_charge": "A rough first look in r²SCAN tried the charges +3, +2, +1 and 0. This one was taken as the lowest of those over part of the gap. It needn't be the stable one at a given Fermi level.", "definition": "The highest point of the lowest path that was found on which the guest can travel without end in at least one direction, counted from the defect's lowest form (a form is a relaxed local minimum), at a fixed charge and spin. As for diffusion in equilibrium, the path needn't pass through that form, though a guest that starts there has to get out of it first. The guest may take a host atom's site while that atom stays beside it (within 3.3 Å for the lowest form, unless the path has a lower one, and about 4.6 Å on the way, or 0.3 Å more in the larger cell). It leaves out the energy to form the defect, and any trapping at others.", "method": "Plane-wave PAW DFT in our DFT code, on the host's r²SCAN lattice, with the supercell fixed and all atoms free. Forms were relaxed from many starts and joined by climbing-image elastic bands, in r²SCAN at 420 eV, in 64 sites with one mean-value k-point. The search then went on from its low forms and hops in 256 sites with the Γ point. In all it took 200 relaxations and 150 bands in r²SCAN. r²SCAN's barrier is from single points on the deciding structures, at 520 eV with one mean-value k-point. HSE06's adds to each of those the change from r²SCAN to HSE06 in the 64-site cell, where both relaxed the forms and the bands. HSE06 had no search of its own. The number of unpaired electrons was held, and a path on which it changes could be lower. There is no zero-point, thermal, spin–orbit or added dispersion term.", "known_errors": "Against measured barriers of interstitials, r²SCAN missed 13 in covalent semiconductors, mostly silicon, by 0.11 eV on average (at worst 0.75 too low); 5 of H, Li and He in TiO₂, SnO₂ and In₂O₃ by 0.42 eV on average (at worst 1.15 too low); and 10 loosely measured ones, most in nitrides, by 0.43 eV on average (at worst 1.15 too low). HSE06 did about as well. None was of a halogen or in HfO₂, ZrO₂ or Al₂O₃, and a measured barrier can include trapping or be along a harder direction. The search can miss a lower form or path. A second one, with other random starts and twice the effort, moved 3 of 97 barriers by over 0.1 eV. VASP, on the same structures, came within 0.02 eV of 18 r²SCAN barriers of closed-shell defects in hosts with a gap, on average, and 0.11 at worst.", "migration_barrier_eV": {"r2SCAN": 0.32, "HSE06": 0.32}, "r2SCAN_barrier_is_for_travel": "along [0 1 0]", "directions": {"about": "These are r²SCAN's as relaxed, and those by extent count from form A. Directions and planes are in the conventional cell, and stand for their equivalents, which together may span more dimensions than one path does. All but the lowest had a lighter search, and so are upper bounds.", "r2SCAN_barriers_by_extent_of_travel_eV": {"along [0 1 0]": 0.32, "in all three dimensions": 0.89}}, "path": {"about": "Structures and energies here are r²SCAN's as relaxed, before the final single points, and energies count from form A. A letter stands for all of a form's copies by symmetry, and a hop may be taken either way. Up to five of the lowest forms are listed, with those on the path. Other atoms than those named may lie well off their sites.", "forms": {"A": {"r2SCAN_energy_eV": 0.0, "is": "Cr between the sites. Nearest to the guest are 2 F at 1.91 to 2.00 Å and 2 F at 2.35 Å."}, "B": {"r2SCAN_energy_eV": 0.0, "is": "Cr between the sites. Nearest to the guest are 2 F at 1.89 to 1.95 Å and 1 F at 2.29 Å."}, "C": {"r2SCAN_energy_eV": 0.53, "is": "Cr between the sites. Nearest to the guest are 3 F at 1.88 to 2.17 Å."}, "D": {"r2SCAN_energy_eV": 0.58, "is": "Cr between the sites, with a displaced F atom 1.9 Å from it. Nearest to the guest are 1 F at 1.91 Å and 4 F at 2.12 to 2.26 Å."}, "E": {"r2SCAN_energy_eV": 0.68, "is": "Cr between the sites, with a displaced F atom 1.9 Å from it. Nearest to the guest are 3 F at 1.90 to 2.21 Å."}}, "hops": [{"hop": 1, "between": ["A", "B"], "largest_moves": "Cr by 2.0 Å", "r2SCAN_energies_along_it_eV": [0.0, 0.06, 0.17, 0.07, 0.01, 0.0]}, {"hop": 2, "between": ["B", "B"], "largest_moves": "Cr by 1.5 Å", "r2SCAN_energies_along_it_eV": [0.0, 0.12, 0.32, 0.12, 0.0], "is_the_highest": true}, {"hop": 3, "between": ["A", "B"], "largest_moves": "Cr by 0.4 Å", "r2SCAN_energies_along_it_eV": [0.0, 0.01, 0.01, 0.01, 0.0]}], "a_sequence_of_hops_that_repeats": [1, 2, 3], "at_the_highest_saddle": "Nearest to the guest are 1 F at 1.90 Å and 2 F at 2.10 Å."}, "other_spins_with_energies_over_this_lowest_form": [{"unpaired_electrons": 2, "lowest_form_eV": {"r2SCAN_in_the_smaller_cell": 0.51}, "top_of_its_path_eV": {"r2SCAN_in_the_smaller_cell": 1.18}}], "r2SCAN_as_relaxed_by_sites_in_the_supercell_eV": {"64": 0.33, "256": 0.32, "64, for the larger cell's form and saddle": 0.32}, "structures": {"about": "The cells are the host's r²SCAN ones. The atoms are those within 4.5 Å of the guest, in Å from it, as r²SCAN relaxed them. The saddle needn't lie beside the lowest form.", "space_group": "Pnma (62)", "conventional_cell_ang": [[6.374, 0.0, 0.0], [0.0, 6.862, 0.0], [0.0, 0.0, 4.377]], "supercell_ang": [[12.748, 0.0, -8.754], [-12.748, 0.0, -8.754], [0.0, 13.723, 8.754]], "lowest_form": ["Cr 0.00 0.00 0.00", "F -1.17 -1.25 -0.84", "F 1.86 0.47 0.58", "F -1.61 0.33 1.68", "F 0.74 1.29 -1.82", "F -0.24 2.35 0.38", "Y 0.58 -1.13 2.35", "Y 0.37 -1.07 -2.63", "F -2.60 1.11 -0.55", "F 1.78 -2.29 0.63", "F 0.60 1.15 2.74", "Y -2.92 -1.08 0.41", "F -1.46 0.31 -2.83", "F -1.47 -2.29 1.74", "Y 2.01 2.54 -0.35", "F 2.61 -1.01 -1.86", "Y -1.29 2.42 -1.97", "F 0.60 -3.13 -1.65", "Y -1.29 2.42 2.50", "Y 3.60 -1.00 0.23", "F 2.80 -0.99 2.58", "F -1.52 -2.40 -2.91", "F 3.86 1.18 -0.58", "F 0.58 3.76 -1.64", "F -2.66 -3.22 -0.49", "F 2.92 2.50 1.79", "F 1.69 0.25 -3.93", "F -3.82 -1.04 -1.76", "F -0.68 -1.01 4.16", "F 0.63 -3.32 2.72", "F -0.32 -4.45 0.38"], "highest_saddle": ["Cr 0.00 0.00 0.00", "F 1.71 0.00 0.82", "F -1.45 -1.31 -0.78", "F -1.44 1.31 -0.78", "Y -0.11 0.00 -2.58", "F -0.16 -2.12 1.53", "F -0.16 2.12 1.53", "Y 0.10 0.00 2.62", "F -2.20 0.00 1.75", "F 1.94 -1.28 -1.90", "F 1.94 1.28 -1.90", "Y -3.25 0.00 -0.35", "Y 3.32 0.00 -0.57", "F 0.72 -3.41 -0.53", "F 0.72 3.41 -0.53", "F -2.33 0.00 -2.79", "F -0.20 -2.22 -2.88", "F -0.20 2.22 -2.88", "F 1.96 -1.38 2.78", "F 1.96 1.38 2.78", "Y -1.48 3.44 0.14", "Y -1.48 -3.44 0.14", "F 3.05 -2.17 0.35", "F 3.05 2.17 0.35", "F -3.40 2.17 0.42", "F -3.40 -2.17 0.42", "F -1.26 -1.30 3.81", "F -1.26 1.30 3.81", "Y 1.73 3.41 1.78", "Y 1.73 -3.41 1.78", "F 1.13 0.00 -4.35"]}, "warnings_in_any_run_including_those_set_aside": {"cutoff_below_recommended": "The cutoff of 420 eV is below the recommended 500 eV.", "changed_orbitals": "An atom's p, d or f electrons moved to other orbitals or atoms between two SCF runs.", "neb_electronic_states": "The barrier may be based on energies from two different electronic states.", "barrier_in_doubt": "The path is highest at an end point, so it has no barrier, to the accuracy of force_tolerance.", "neb_end_point": "The last end point is at least 0.010 eV higher than another geometry on the same side of the energy maximum, so the barrier from this end point is underestimated.", "unstable_start": "The SCF energy dropped by 0.323 eV from the starting state, which is more than expected.", "gap_may_close": "The band gap may be spurious or overestimated because this calculation uses exact exchange with too few k-points."}, "run_times": ["a first look at one charge, with several r²SCAN relaxations side by side, in our DFT code (65 atoms): 389 s on 16 vCPUs (AMD EPYC).", "a stretch of the search, which is many r²SCAN relaxations and elastic bands, in our DFT code, 11 runs (65 to 257 atoms): 1,030 to 8,855 s each on 16 vCPUs (AMD EPYC, Intel Xeon).", "r²SCAN single point, in our DFT code, 8 runs (65 atoms): 10 to 27 s each on 16 vCPUs (AMD EPYC, Intel Xeon).", "r²SCAN single point, at the higher cutoff and on the finer mesh, in our DFT code, 3 runs (257 atoms): 199 to 319 s each on 16 vCPUs (AMD EPYC).", "relaxations in r²SCAN and then in HSE06, in our DFT code (65 atoms): 155 s on 16 vCPUs (AMD EPYC).", "elastic bands in r²SCAN and then in HSE06, with their ends' relaxations, in our DFT code, 2 runs (65 atoms): 949 to 983 s each on 16 vCPUs (AMD EPYC).", "HSE06 single point, in our DFT code (65 atoms): 112 s on 16 vCPUs (AMD EPYC)."]}